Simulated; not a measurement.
{"formula": "Sc6RuGe2", "space_group": "P-62m", "property": "magnetic ordering temperature, exchange couplings and magnons", "method": {"name": "r²SCAN linear response, with a classical Monte Carlo", "program": "The DFT code and UppASD 6.0.2"}, "notes": ["The spins are turned slightly, with all the electrons free to relax, and the energy is mapped on E = −Σ J e·e over pairs of unit vectors, so a positive J favours parallel spins.", "The Curie–Weiss temperature is much rougher than an ordering temperature, and can have the wrong sign where couplings compete.", "A coupling's neighbours are the number of such pairs that an atom of its first site has, on average.", "An element's sites are numbered as they come in the structure."], "caution": "Some of these results are doubtful; see the notes after them.", "values": {"curie_temperature_K": 29, "mean_field_temperature_K": 36, "curie_weiss_temperature_K": 32, "model_keeps_the_order": true, "magnon_bandwidth_meV": 167, "mean_spins_with_what_they_induce_μB": {"Sc1": 0.17, "Sc2": 0.11, "Ru": 0.07}, "chief_couplings": [{"pair": "Sc2–Ru", "distance_Å": 2.69, "neighbours": 2, "spins": "opposed", "J_meV": -0.66}, {"pair": "Sc1–Ru", "distance_Å": 2.99, "neighbours": 1, "spins": "opposed", "J_meV": -0.91}, {"pair": "Sc2–Sc2", "distance_Å": 3.11, "neighbours": 2, "spins": "parallel", "J_meV": 0.4}, {"pair": "Sc1–Sc2", "distance_Å": 3.2, "neighbours": 2, "spins": "parallel", "J_meV": 0.86}, {"pair": "Sc1–Sc2", "distance_Å": 3.29, "neighbours": 4, "spins": "parallel", "J_meV": 0.44}, {"pair": "Sc1–Sc1", "distance_Å": 3.81, "neighbours": 4, "spins": "parallel", "J_meV": 0.79}, {"pair": "Sc1–Sc1", "distance_Å": 4.01, "neighbours": 2, "spins": "parallel", "J_meV": 0.98}]}, "structure": {"cell": {"a": 7.274, "c": 4.014}, "sites": [["Sc", "3f", 0.4108, 0, 0], ["Sc", "3g", 0.753, 0, 0.5], ["Ru", "1a", 0, 0, 0], ["Ge", "2d", "1/3", "2/3", 0.5]], "relaxed_in": "r²SCAN", "starting_structure": "a calculated one from the Alexandria database"}, "ground_state": {"method": "r²SCAN", "program": "dft", "energy_above_hull_meV_per_atom": 38, "magnetic_order": "ferromagnetic", "kind_of_order_is_decided_in_this_method": false}, "notes_on_the_results": {"notes": ["No d or f shell in it has a moment of over 0.25 μB, so the model takes the atoms with the largest moments for its spins. Such moments needn't act as rigid spins, so its temperatures may be far off.", "In this calculation it is a metal.", "All of one atom's couplings add up to: Sc1 +11.3, Sc2 +6.84, Ru +4.09 meV. In such a sum each counts as positive where it favours this order. The model fades them out between 12 and 24 Å, and each sum is of the faded ones, though the chief couplings are given whole. In the model, parallel spins lie 1.2 meV per spin above this order, with the structure held.", "In the model this order is stable against every small turn, so no spiral, canting or other order lies lower.", "Moments this small change their size as they turn, which the model leaves out, so the temperatures may be wrong by a factor of two or more. In a ferrimagnet the Curie–Weiss temperature describes only the susceptibility far above the transition, and says little about the transition itself.", "The magnons are from linear spin-wave theory without anisotropy, and the stiffness D of ħω = Dq² is 477 meV Å², the geometric mean of three principal values that run from 340 to 940. That is an exchange stiffness A of 0.83 pJ/m. But the long waves depend too much on distant couplings for that to be given as a value. The higher magnons would be broadened by the electrons' spin flips. The model holds these small moments at a fixed size, so its magnons may be far off.", "The response is on a k-mesh of 588 points, with a smearing of 0.1 eV.", "A metal's distant couplings converge slowly. In our test on 142 metals of up to 16 atoms, by the force theorem, a k-mesh 1.5 times as fine, with the couplings faded out by 36 Å, changed the mean-field temperature by a median 1%. It changed those stiffnesses and magnon speeds that we would give as values by a median 3%, and one in ten by over 14%, and it reversed the order's stability against small turns in 9 of the metals.", "The remaining notes are on the crystal's structure and ground state.", "The magnetic order is undecided, since the lowest states are too close to rank with confidence. DFT often gives a metal weak moments that the real one lacks, so this one's may not be real."]}, "run_times": {"this_property": ["r²SCAN single point (9 atoms, 112 k-points, spin-polarised, light settings): 21 s on 4 vCPUs (Intel Xeon).", "r²SCAN single point with exchange couplings (9 atoms, 588 k-points, spin-polarised): 10 min on 16 vCPUs (Intel Xeon).", "UppASD, classical Heisenberg Monte Carlo temperature scan with the model's ground state and spin waves (7 spins and 7,715 couplings per cell, supercells of some thousands of spins): 5.4 min on 4 vCPUs (AMD EPYC).", "Together these used 3.2 vCPU-hours."]}}